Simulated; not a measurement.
{"series": "Ions by the loss of L from RhCp(CO)L (L neutral), in the gas", "what_changes": "the ligand L", "about": "These values are gathered from the members' own records, and the series may have further members that aren't given here. A pair of members is compared in the methods that have both. The methods disagree on it if two put it in opposite orders, each by more than any stated margin, and it's otherwise too close to tell if one is within that margin. Signs are counted likewise. A percentage is null where the mean size is within the margin. Agreement between methods doesn't show that they're right.", "quantities": [{"quantity": "the threshold at 0 K of dissociative ionisation, in eV", "methods_and_checks": ["A threshold is the least energy that an electron has to bring for the parts at rest, with no barrier or resonance calculated, and a negative one means that the step gives out energy. Single points in PySCF, in a triple-zeta basis with diffuse functions (quadruple zeta for CCSD(T)), on ωB97X-D3(BJ) structures, with a shared spin–orbit shift and, unless the value is vertical, zero-point energy. A member may never have been made. Each ion has the lowest form that any start reached. Other isomers weren't searched for, and may lie lower. The check that follows covers only the members that are marked as within it. On 16 measured thresholds of dissociative ionisation (of halomethanes, three hydrides and three carbonyls), ωB97M-V is off by a mean of 0.25 eV (2.1%), which passes the limit of 3% that was set beforehand, as do its trends."], "members": [{"member": "e⁻ + RhCp(C2H4)(CO) → RhCp(CO)⁺ + C2H4 + 2 e⁻ (L = C2H4, ethylene)", "ωB97M-V": 8.63, "PBE0-D3(BJ)": 8.83, "r²SCAN-D4": 8.98, "B2GP-PLYP-D3(BJ)": 9.08}, {"member": "e⁻ + RhCp(vtms)(CO) → RhCp(CO)⁺ + SiMe3(vinyl) + 2 e⁻ (L = vtms, vinyltrimethylsilane)", "ωB97M-V": 8.71, "PBE0-D3(BJ)": 8.89, "r²SCAN-D4": 9.03, "B2GP-PLYP-D3(BJ)": 9.21}, {"member": "e⁻ + RhCp(C2Me2)(CO) → RhCp(CO)⁺ + MeC≡CMe + 2 e⁻ (L = C2Me2, 2-butyne)", "ωB97M-V": 8.49, "PBE0-D3(BJ)": 8.71, "r²SCAN-D4": 8.87, "B2GP-PLYP-D3(BJ)": 8.96}, {"member": "e⁻ + RhCp(CO)(N2) → RhCp(CO)⁺ + N2 + 2 e⁻ (L = N2, dinitrogen)", "ωB97M-V": 7.68, "PBE0-D3(BJ)": 7.92, "r²SCAN-D4": 8.13, "B2GP-PLYP-D3(BJ)": 8.1}, {"member": "e⁻ + RhCp(CO)(CNMe) → RhCp(CO)⁺ + CNMe + 2 e⁻ (L = CNMe, methyl isocyanide)", "ωB97M-V": 8.94, "PBE0-D3(BJ)": 9.23, "r²SCAN-D4": 9.4, "B2GP-PLYP-D3(BJ)": 9.47}, {"member": "e⁻ + RhCp(CO)(PF3) → RhCp(CO)⁺ + PF3 + 2 e⁻ (L = PF3, trifluorophosphine)", "ωB97M-V": 9.02, "PBE0-D3(BJ)": 9.21, "r²SCAN-D4": 9.38, "B2GP-PLYP-D3(BJ)": 9.53}, {"member": "e⁻ + RhCp(CO)(PH3) → RhCp(CO)⁺ + PH3 + 2 e⁻ (L = PH3, phosphine)", "ωB97M-V": 8.64, "PBE0-D3(BJ)": 8.84, "r²SCAN-D4": 8.95, "B2GP-PLYP-D3(BJ)": 9.17}, {"member": "e⁻ + RhCp(CO)(PMe3) → RhCp(CO)⁺ + PMe3 + 2 e⁻ (L = PMe3, trimethylphosphine)", "ωB97M-V": 9.21, "PBE0-D3(BJ)": 9.41, "r²SCAN-D4": 9.53, "B2GP-PLYP-D3(BJ)": 9.79}, {"member": "e⁻ + RhCp(CO)(NMe3) → RhCp(CO)⁺ + NMe3 + 2 e⁻ (L = NMe3, trimethylamine)", "ωB97M-V": 8.16, "PBE0-D3(BJ)": 8.17, "r²SCAN-D4": 8.31, "B2GP-PLYP-D3(BJ)": 8.48}, {"member": "e⁻ + RhCp(CO)(py) → RhCp(CO)⁺ + pyridine + 2 e⁻ (L = py, pyridine)", "ωB97M-V": 8.18, "PBE0-D3(BJ)": 8.28, "r²SCAN-D4": 8.44, "B2GP-PLYP-D3(BJ)": 8.54}, {"member": "e⁻ + RhCp(CO)(NCMe) → RhCp(CO)⁺ + MeCN + 2 e⁻ (L = NCMe, acetonitrile)", "ωB97M-V": 7.99, "PBE0-D3(BJ)": 8.17, "r²SCAN-D4": 8.32, "B2GP-PLYP-D3(BJ)": 8.38}, {"member": "e⁻ + RhCp(CO)(OH2) → RhCp(CO)⁺ + H2O + 2 e⁻ (L = OH2, aqua)", "ωB97M-V": 7.48, "PBE0-D3(BJ)": 7.49, "r²SCAN-D4": 7.64, "B2GP-PLYP-D3(BJ)": 7.68}, {"member": "e⁻ + RhCp(CO)(thf) → RhCp(CO)⁺ + THF + 2 e⁻ (L = thf, tetrahydrofuran)", "ωB97M-V": 7.72, "PBE0-D3(BJ)": 7.72, "r²SCAN-D4": 7.87, "B2GP-PLYP-D3(BJ)": 7.99}, {"member": "e⁻ + RhCp(CO)(SMe2) → RhCp(CO)⁺ + Me2S + 2 e⁻ (L = SMe2, dimethyl sulfide)", "ωB97M-V": 8.4, "PBE0-D3(BJ)": 8.57, "r²SCAN-D4": 8.72, "B2GP-PLYP-D3(BJ)": 8.87}], "agreement": {"margin": 0.05, "all methods": {"on_each_member's_sign": {"agree": 14, "disagree": 0}, "on_each_pair's_order": {"agree": 84, "disagree": 0, "too_close_to_tell": 7}}, "PBE0-D3(BJ) against ωB97M-V": {"on_each_member's_sign": {"agree": 14, "disagree": 0}, "on_each_pair's_order": {"agree": 85, "disagree": 0, "too_close_to_tell": 6}, "mean_difference": 0.156, "mean_absolute_difference_as_percent_of_the_mean_size": 1.9, "mean_absolute_difference_in_changes_between_members_as_percent_of_their_mean_size": 16.0}, "r²SCAN-D4 against ωB97M-V": {"on_each_member's_sign": {"agree": 14, "disagree": 0}, "on_each_pair's_order": {"agree": 85, "disagree": 0, "too_close_to_tell": 6}, "mean_difference": 0.309, "mean_absolute_difference_as_percent_of_the_mean_size": 3.7, "mean_absolute_difference_in_changes_between_members_as_percent_of_their_mean_size": 17.9}, "B2GP-PLYP-D3(BJ) against ωB97M-V": {"on_each_member's_sign": {"agree": 14, "disagree": 0}, "on_each_pair's_order": {"agree": 87, "disagree": 0, "too_close_to_tell": 4}, "mean_difference": 0.429, "mean_absolute_difference_as_percent_of_the_mean_size": 5.1, "mean_absolute_difference_in_changes_between_members_as_percent_of_their_mean_size": 20.1}}}, {"quantity": "the threshold at 0 K of dissociative attachment, with the electron on what remains, in eV", "methods_and_checks": ["A threshold is the least energy that an electron has to bring for the parts at rest, with no barrier or resonance calculated, and a negative one means that the step gives out energy. Single points in PySCF, in a triple-zeta basis with diffuse functions (quadruple zeta for CCSD(T)), on ωB97X-D3(BJ) structures, with a shared spin–orbit shift and, unless the value is vertical, zero-point energy. A member may never have been made. Each ion has the lowest form that any start reached. Other isomers weren't searched for, and may lie lower. Thresholds of attachment aren't checked against measurements."], "members": [{"member": "e⁻ + RhCp(C2H4)(CO) → RhCp(CO)⁻ + C2H4 (L = C2H4, ethylene)", "ωB97M-V": 0.44, "PBE0-D3(BJ)": 0.56, "r²SCAN-D4": 0.53, "B2GP-PLYP-D3(BJ)": 0.55}, {"member": "e⁻ + RhCp(vtms)(CO) → RhCp(CO)⁻ + SiMe3(vinyl) (L = vtms, vinyltrimethylsilane)", "ωB97M-V": 0.53, "PBE0-D3(BJ)": 0.62, "r²SCAN-D4": 0.58, "B2GP-PLYP-D3(BJ)": 0.69}, {"member": "e⁻ + RhCp(C2Me2)(CO) → RhCp(CO)⁻ + MeC≡CMe (L = C2Me2, 2-butyne)", "ωB97M-V": 0.3, "PBE0-D3(BJ)": 0.44, "r²SCAN-D4": 0.42, "B2GP-PLYP-D3(BJ)": 0.43}, {"member": "e⁻ + RhCp(CO)(N2) → RhCp(CO)⁻ + N2 (L = N2, dinitrogen)", "ωB97M-V": -0.5, "PBE0-D3(BJ)": -0.35, "r²SCAN-D4": -0.33, "B2GP-PLYP-D3(BJ)": -0.43}, {"member": "e⁻ + RhCp(CO)(CNMe) → RhCp(CO)⁻ + CNMe (L = CNMe, methyl isocyanide)", "ωB97M-V": 0.75, "PBE0-D3(BJ)": 0.96, "r²SCAN-D4": 0.95, "B2GP-PLYP-D3(BJ)": 0.94}, {"member": "e⁻ + RhCp(CO)(PF3) → RhCp(CO)⁻ + PF3 (L = PF3, trifluorophosphine)", "ωB97M-V": 0.83, "PBE0-D3(BJ)": 0.94, "r²SCAN-D4": 0.93, "B2GP-PLYP-D3(BJ)": 1.0}, {"member": "e⁻ + RhCp(CO)(PH3) → RhCp(CO)⁻ + PH3 (L = PH3, phosphine)", "ωB97M-V": 0.45, "PBE0-D3(BJ)": 0.57, "r²SCAN-D4": 0.49, "B2GP-PLYP-D3(BJ)": 0.64}, {"member": "e⁻ + RhCp(CO)(PMe3) → RhCp(CO)⁻ + PMe3 (L = PMe3, trimethylphosphine)", "ωB97M-V": 1.02, "PBE0-D3(BJ)": 1.14, "r²SCAN-D4": 1.08, "B2GP-PLYP-D3(BJ)": 1.26}, {"member": "e⁻ + RhCp(CO)(NMe3) → RhCp(CO)⁻ + NMe3 (L = NMe3, trimethylamine)", "ωB97M-V": -0.02, "PBE0-D3(BJ)": -0.1, "r²SCAN-D4": -0.14, "B2GP-PLYP-D3(BJ)": -0.04}, {"member": "e⁻ + RhCp(CO)(py) → RhCp(CO)⁻ + pyridine (L = py, pyridine)", "ωB97M-V": -0.01, "PBE0-D3(BJ)": 0.01, "r²SCAN-D4": -0.02, "B2GP-PLYP-D3(BJ)": 0.01}, {"member": "e⁻ + RhCp(CO)(NCMe) → RhCp(CO)⁻ + MeCN (L = NCMe, acetonitrile)", "ωB97M-V": -0.19, "PBE0-D3(BJ)": -0.1, "r²SCAN-D4": -0.13, "B2GP-PLYP-D3(BJ)": -0.15}, {"member": "e⁻ + RhCp(CO)(OH2) → RhCp(CO)⁻ + H2O (L = OH2, aqua)", "ωB97M-V": -0.71, "PBE0-D3(BJ)": -0.78, "r²SCAN-D4": -0.82, "B2GP-PLYP-D3(BJ)": -0.85}, {"member": "e⁻ + RhCp(CO)(thf) → RhCp(CO)⁻ + THF (L = thf, tetrahydrofuran)", "ωB97M-V": -0.46, "PBE0-D3(BJ)": -0.55, "r²SCAN-D4": -0.58, "B2GP-PLYP-D3(BJ)": -0.53}, {"member": "e⁻ + RhCp(CO)(SMe2) → RhCp(CO)⁻ + Me2S (L = SMe2, dimethyl sulfide)", "ωB97M-V": 0.22, "PBE0-D3(BJ)": 0.3, "r²SCAN-D4": 0.26, "B2GP-PLYP-D3(BJ)": 0.34}], "agreement": {"margin": 0.05, "all methods": {"on_each_member's_sign": {"agree": 12, "disagree": 0, "too_close_to_tell": 2}, "on_each_pair's_order": {"agree": 84, "disagree": 0, "too_close_to_tell": 7}}, "PBE0-D3(BJ) against ωB97M-V": {"on_each_member's_sign": {"agree": 12, "disagree": 0, "too_close_to_tell": 2}, "on_each_pair's_order": {"agree": 85, "disagree": 0, "too_close_to_tell": 6}, "mean_difference": 0.0721, "mean_absolute_difference_as_percent_of_the_mean_size": 23.2, "mean_absolute_difference_in_changes_between_members_as_percent_of_their_mean_size": 16.4}, "r²SCAN-D4 against ωB97M-V": {"on_each_member's_sign": {"agree": 12, "disagree": 0, "too_close_to_tell": 2}, "on_each_pair's_order": {"agree": 85, "disagree": 0, "too_close_to_tell": 6}, "mean_difference": 0.0407, "mean_absolute_difference_as_percent_of_the_mean_size": 20.1, "mean_absolute_difference_in_changes_between_members_as_percent_of_their_mean_size": 18.5}, "B2GP-PLYP-D3(BJ) against ωB97M-V": {"on_each_member's_sign": {"agree": 12, "disagree": 0, "too_close_to_tell": 2}, "on_each_pair's_order": {"agree": 87, "disagree": 0, "too_close_to_tell": 4}, "mean_difference": 0.0864, "mean_absolute_difference_as_percent_of_the_mean_size": 26.0, "mean_absolute_difference_in_changes_between_members_as_percent_of_their_mean_size": 20.3}}}, {"quantity": "the threshold at 0 K of dissociative attachment, with the electron on what is lost, in eV", "methods_and_checks": ["A threshold is the least energy that an electron has to bring for the parts at rest, with no barrier or resonance calculated, and a negative one means that the step gives out energy. Single points in PySCF, in a triple-zeta basis with diffuse functions (quadruple zeta for CCSD(T)), on ωB97X-D3(BJ) structures, with a shared spin–orbit shift and, unless the value is vertical, zero-point energy. A member may never have been made. Each ion has the lowest form that any start reached. Other isomers weren't searched for, and may lie lower. Thresholds of attachment aren't checked against measurements."], "members": [{"member": "e⁻ + RhCp(CO)(CNMe) → RhCp(CO) + CNMe⁻ (as loosely held pieces) (L = CNMe, methyl isocyanide)", "note": "CNMe⁻ has 1 stretched or broken N–C bond (3.40 Å). Without the long bond, its pieces are CN (Hirshfeld charge -0.92) and CH3 (Hirshfeld charge -0.08). So this value isn't comparable with an intact ion's. The methods disagree on the spin of RhCp(CO): the triplet is lower in r²SCAN-D4, by up to 0.03 eV. The relaxed RhCp(CO) is taken as the singlet in every method.", "ωB97M-V": 2.43, "PBE0-D3(BJ)": 2.79, "r²SCAN-D4": 2.69, "B2GP-PLYP-D3(BJ)": 2.75}, {"member": "e⁻ + RhCp(CO)(PF3) → RhCp(CO) + PF3⁻ (L = PF3, trifluorophosphine)", "note": "The methods disagree on the spin of RhCp(CO): the triplet is lower in r²SCAN-D4, by up to 0.03 eV. The relaxed RhCp(CO) is taken as the singlet in every method.", "ωB97M-V": 2.64, "PBE0-D3(BJ)": 2.66, "r²SCAN-D4": 2.75, "B2GP-PLYP-D3(BJ)": 2.98}], "agreement": {"margin": 0.05, "all methods": {"on_each_member's_sign": {"agree": 2, "disagree": 0}, "on_each_pair's_order": {"agree": 0, "disagree": 1}}, "PBE0-D3(BJ) against ωB97M-V": {"on_each_member's_sign": {"agree": 2, "disagree": 0}, "on_each_pair's_order": {"agree": 0, "disagree": 1}, "mean_difference": 0.19, "mean_absolute_difference_as_percent_of_the_mean_size": 7.5, "mean_absolute_difference_in_changes_between_members_as_percent_of_their_mean_size": 161.9}, "r²SCAN-D4 against ωB97M-V": {"on_each_member's_sign": {"agree": 2, "disagree": 0}, "on_each_pair's_order": {"agree": 1, "disagree": 0}, "mean_difference": 0.185, "mean_absolute_difference_as_percent_of_the_mean_size": 7.3, "mean_absolute_difference_in_changes_between_members_as_percent_of_their_mean_size": 71.4}, "B2GP-PLYP-D3(BJ) against ωB97M-V": {"on_each_member's_sign": {"agree": 2, "disagree": 0}, "on_each_pair's_order": {"agree": 1, "disagree": 0}, "mean_difference": 0.33, "mean_absolute_difference_as_percent_of_the_mean_size": 13.0, "mean_absolute_difference_in_changes_between_members_as_percent_of_their_mean_size": 9.5}}}]}